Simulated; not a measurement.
{"formula": "LiTa3O8", "space_group": "C2/c", "property": "point defect", "of": {"defect": "interstitial Ta"}, "method": {"name": "r²SCAN supercell at one k-point, searched from several starting structures in PBEsol, corrected for its size, and set against HSE06's band edges, with the energies of the states that are stable or nearly so from a larger supercell of 192 atoms", "program": "VASP 6.6.1, with our DFT code for the band edges and the permittivity, and pydefect 0.10.1 for the correction", "known_error": "This sort of defect wasn't checked systematically, but donors' levels deeper than 0.1 eV were 0.4 eV from measured ones on average, and anion vacancies' 0.6 eV; formation energies were 0.5 eV off for Schottky and Frenkel pairs, nearly all in halides, and a like calculation of neutral oxygen vacancies was 0.8 eV off; those tests had no larger supercell."}, "notes": ["Charges from +5 to +1 were calculated, in a supercell of 96 atoms whose images lie 10.1 Å apart. There, at one mean-value k-point, away from Γ, VASP relaxed 47 defect structures with PBEsol, and then, with r²SCAN, the best at each charge that the defect held. A relaxation stops, often at its first step in the second functional, once it is predicted to gain under 4 meV more in the first or 8 meV in the second, and that gain is counted. One that runs out of steps may have up to 50 meV left. The size correction (after Kumagai and Oba) uses a static permittivity of 24 to 30 by axis.", "The remaining notes are on the crystal's structure and ground state.", "In a wide-gap oxide of Ti, V, Nb, Ta, Mo or W, the gap in r²SCAN is typically 0 to 15% below the measured edge of absorption, by our tests."], "caution": "Some of these results are doubtful; see the notes after them.", "values": {"host_band_gap_eV": 4.94, "stable_charges": [5, 3, 2, 1, 0], "further_charges_may_be_stable": true, "transition_levels": [{"charges": "+5/+3", "above_valence_band_eV": 3.85, "below_conduction_band_eV": 1.09}, {"charges": "+3/+2", "above_valence_band_eV": 4.17, "below_conduction_band_eV": 0.78}, {"charges": "+2/+1", "above_valence_band_eV": 4.62, "below_conduction_band_eV": 0.32}, {"charges": "+1/0", "above_valence_band_eV": null, "below_conduction_band_eV": null}], "formation_energy_with_fermi_level_at_valence_band_top_eV": {"+5": -17.36, "+4": -13.5, "+3": -9.66, "+2": -5.5, "+1": -0.88, "0": null}, "formation_energy_with_fermi_level_in_mid_gap_eV": -5.01, "growth_for_these_energies": {"favours_the_defect": "most", "chemical_potentials_from_elements_at_0_K_eV": {"Ta": -0.39}, "in_equilibrium_with": ["solid LiTa₄O₈ (structure by analogy)"]}, "opposite_growth": {"chemical_potentials_from_elements_at_0_K_eV": {"Ta": -8.12}, "in_equilibrium_with": ["O₂ gas at 1000 K and 1 bar", "solid LiTaO₃ from the Materials Project"], "adds_to_formation_energy_eV": 7.73}, "unpaired_electrons": {"+5": 0, "+3": 0, "+2": 1, "+1": 0}, "capture_of_a_carrier": {"charge_before": 3, "captures": "hole", "zero_phonon_line_eV": 3.84, "relaxation_energy_eV": 1.06, "mean_phonon_energy_meV": 63, "huang_rhys_factor": null, "classical_barrier_to_nonradiative_capture_eV": 1.83, "emission_peak_if_radiative_eV": 2.78, "emission_width_at_300_K_eV": 0.66}}, "structure": {"cell": {"a": 9.429, "b": 11.565, "c": 5.045, "beta": 90.95}, "sites": [["Li", "4e", 0, 0.1571, 0.25], ["Ta", "4e", 0, 0.6692, 0.25], ["Ta", "8f", 0.2406, 0.0868, 0.7463], ["O", "8f", 0.1167, 0.197, 0.6048], ["O", "8f", 0.1166, 0.3219, 0.0754], ["O", "8f", 0.1325, 0.4365, 0.5817], ["O", "8f", 0.1461, 0.0491, 0.0639]], "relaxed_in": "r²SCAN", "starting_structure": "a calculated one from the Materials Project"}, "ground_state": {"method": "r²SCAN", "program": "our DFT code", "energy_above_hull_meV_per_atom": 0, "magnetic_order": "none"}, "notes_on_the_results": {"notes": ["Aligned by the mean electrostatic potential, HSE06's valence-band top lies 0.70 eV below r²SCAN's, and its conduction-band bottom 0.33 eV above r²SCAN's, whose gap is 3.91 eV with the supercell's settings. These values leave out spin–orbit coupling, which narrows the ground state's gap by 0.03 eV. Unless it is said below, a deep level stays put while those edges move, so its depth changes by that edge's shift.", "With r²SCAN, VASP also relaxed the states that are stable or nearly so in a larger supercell, of 192 atoms whose images lie 13.7 Å apart, and corrected them likewise. That changed their energies by +0.32 eV at +5, +0.20 eV at +4, +0.04 eV at +3, −0.07 eV at +2 and −0.02 eV at +1. The results include those changes, while the structures, the relaxation that follows a capture and any other state's energy are the first cell's. Counting from the valence-band top, the first cell alone gave (+5/+4) at 3.98 eV; (+4/+3) at 4.00 eV; (+3/+2) at 4.27 eV; (+2/+1) at 4.57 eV; (+1/0) not settled. A still larger cell might move (+5/+3), (+3/+2) and the formation energy by up to as much again, either way.", "The level (+5/+3) takes more than one electron at once, but there the charge +4 lies 0.01 eV higher, so near that a negative U isn't shown. The level (+1/0) isn't settled: at a charge of 0, its electron might trap itself in so polar a crystal, and no distortion that would trap it was calculated. It isn't known whether the defect can turn negative.", "At a charge of +3, it has 6 O at 2.00 to 2.24 Å, and one Li atom has moved 2.5 Å away from it. At a charge of +2, with one unpaired electron and 46% of the atoms' spin on one Ta, it has 6 O at 2.02 to 2.28 Å, and one Li atom has moved 2.4 Å away from it. At a charge of +1, it has 6 O at 2.04 to 2.19 Å. At a charge of +5, it has 6 O at 1.98 to 2.05 Å, and one Li atom has moved 2.6 Å away from it.", "From its element at 0 K, whatever else that would form, it costs 0.39 eV less.", "At a charge of +3 the defect can capture a hole from the valence-band top, which frees 3.84 eV. The atoms then move, by 5.4 amu^½ Å in mass-weighted distance, and give 1.06 eV to phonons, so the emission peaks at 2.78 eV. Of that relaxation, 0.32 eV is the correction for the cell's size, mostly for the ions' polarisation beyond it. The motion and its forces are only those within the cell. By the forces that set off that motion, the phonons' mean energy is 63 meV, and so the Huang–Rhys factor is 17. That makes the band 0.61 eV wide at half its height in the cold, and 0.66 eV at 300 K. The two states' parabolas cross 1.8 eV up, which is the classical barrier to capture without light. Any error in HSE06's gap passes into these energies. This capture is at the level (+4/+3), 3.84 eV above the valence-band top and 1.10 eV below the conduction-band bottom. That isn't among the levels above, since the state at a charge of +4 misses being stable by 0.01 eV where it comes nearest. In that state, with one unpaired electron and 51% of the atoms' spin on one Ta, it has 6 O at 2.00 to 2.07 Å, and one Li atom has moved 2.5 Å away from it. Stiff modes rule the phonons' mean energy, and far softer ones the atoms' motion, so that Huang–Rhys factor can't be trusted. The hole is taken from its band's edge, though by this method it first traps itself in this crystal, by 0.77 eV, which would lower the zero-phonon line by as much. In our tests in GaN, this method's emission peaks were 0.15 to 0.9 eV too low.", "Where Ta has a partly filled d or f shell, its levels are less sure, since r²SCAN misplaces such a shell. At a charge of +5 the correction for the cell's size is 2.0 eV. It takes the charge as a point, and hasn't been tested here at so high a charge, so what rests on that state is less sure than usual.", "These further numbers aren't settled. With a calculated band mass of 1.3 free-electron masses, a hydrogen-like model would bind the electron at a charge of 0 by roughly 0.026 eV.", "These numbers aren't settled, and are only for information. With the Fermi level at the valence-band top, the formation energy came out at 4.04 eV or less at a charge of 0. A bound isn't a run's energy, but that of the next charge with a weakly bound carrier added.", "O₂ is taken as no richer than at 1000 K and 1 bar, and all else is at 0 K. With the Fermi level less than 3.47 eV above the valence-band top its energy is below zero, so it would form until it had pushed the Fermi level back.", "The size correction reaches 2.0 eV in the first supercell, so the energy at a charge of +5 is less sure. Each charge's spin was chosen at a k-point that splits degenerate levels, and in PBEsol unless another came close there, so a higher one may be the true one. Only its likeliest places were calculated, so a lower one may have been missed. At a charge of +3, +2 and +5 it has pushed one Li so far that it may have taken that atom's site, and left that atom as the interstitial. The two may then cost less apart. Only the nearest neighbours are listed, so longer bonds may be left out. In such a compound of Ta, HSE06's gap may be too wide as well as too narrow, and the levels' depths err with it. The edges' error also passes into the formation energies of charged states, and of those with a shallow or localised carrier."]}, "run_times": {"this_property": ["Our DFT code, r²SCAN single point (24 atoms, 36 k-points): 7 s on 4 vCPUs (AMD EPYC 9R45).", "Our DFT code, HSE06 single point with band energies (24 atoms, 24 k-points, bands at 6 k-points): 64 s on 16 vCPUs (AMD EPYC).", "Our DFT code, r²SCAN single point with band energies (24 atoms, 90 k-points, bands at 4 k-points): 7 s on 16 vCPUs (AMD EPYC).", "Our DFT code, r²SCAN DFPT Γ-point phonons, permittivity and Born charges with their ground state (24 atoms, 36 k-points, further k-points of its own for the field's response): 52 s on 16 vCPUs (AMD EPYC).", "pydefect, finite-size charge corrections, 60 runs: 2 to 4 s each on 4 vCPUs, summing to 2.4 min.", "Its runs, timed or not, include those on the perfect crystal, and any on an element, but not those behind its hull of competing phases."]}}